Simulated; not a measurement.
{"formula": "FeCl6", "space_group": "P-1", "property": "effective masses", "method": {"name": "r²SCAN+U+rVV10 without spin–orbit coupling or phonons, as the bare bands' conductivity masses, averaged over each edge's carriers at 300 K", "program": "The DFT code and BoltzTraP2 26.3.1", "known_error": "We have no test on magnets, whose masses depend strongly on the functional and the U."}, "notes": ["A carrier's mass is the harmonic mean over directions.", "The distance to the next band is the least at one k-point, among the states within 0.1 eV of the edge.", "The moments are held in their order, which a real crystal may have lost at 300 K. Another order, even of nearly the same energy, can halve or double a heavy mass.", "Values are capped at 50 mₑ. A heavier mass is only rough, and the interpolation's noise can make it far too light.", "These masses can depend strongly on the U, and with the same U two codes differed by a quarter in one of our tests. Real carriers in such a crystal may hop as small polarons, which are left out.", "The remaining notes are on the crystal's structure and ground state.", "DFT overbinds the Cl₃⁻ ion. In our test of the free ion, Cl⁻ and Cl₂ bind by 1.07 eV in CCSD(T), but by 1.50 in r²SCAN and 1.29 in HSE06. So a crystal that holds it can seem more stable than it is, by about that difference for each ion. In our tests on three salts of Br₃⁻ and I₃⁻, which are measured from the solid halogens, r²SCAN and HSE06 differed by under 0.1 eV, against 0.6 to 0.7 for those of F₃⁻.", "A non-collinear magnetic order, of which none was calculated, may be lower.", "In our tests on five chlorides and bromides, the gap in r²SCAN with a U was up to 1.5 eV too narrow.", "r²SCAN+U+rVV10 can choose the wrong magnetic order, or give one to a crystal that really has none."], "caution": "Some of these results are doubtful; see the notes after them.", "values": {"electron_mass_mₑ": 3.0, "electron_masses_by_direction_mₑ": {"at 2° from [01−1]": 1.1, "at 2° from a": 20, "at 12° from [1−1−1]": "over 50"}, "electron_density_of_states_mass_mₑ": 9.5, "effective_density_of_conduction_states_at_300_K_per_cm3": 7.3e+20, "distance_to_the_next_conduction_band_of_its_spin_eV": 1.02, "hole_mass_mₑ": 2.4, "hole_masses_by_direction_mₑ": {"at 18° from the normal to the bc plane": 1.6, "at 15° from [11−1]": 2.3, "at 11° from [1−1−1]": 5.3}, "hole_density_of_states_mass_mₑ": 2.4, "effective_density_of_valence_states_at_300_K_per_cm3": 9e+19, "distance_to_the_next_valence_band_of_its_spin_eV": 0.03}, "structure": {"cell": {"a": 3.516, "b": 6.52, "c": 7.922, "alpha": 87.21, "beta": 77.89, "gamma": 75.05}, "sites": [["Fe", "1a", 0, 0, 0], ["Cl", "2i", 0.0709, 0.3763, 0.5858], ["Cl", "2i", 0.1446, 0.0026, 0.698], ["Cl", "2i", 0.3684, 0.2628, 0.0104]], "relaxed_in": "r²SCAN+U+rVV10 (U = 2.5 eV on Fe)", "starting_structure": "a calculated one, made by putting other elements into a structure from the Materials Project or the Crystallography Open Database and relaxing it with the learned potential PET-OMat"}, "ground_state": {"method": "r²SCAN+U+rVV10", "program": "dft", "energy_above_hull_meV_per_atom": 91, "magnetic_order": "antiferromagnetic"}, "notes_on_the_results": {"notes": ["Electrons: 1.05 mₑ at 2° from [01−1], 19.5 at 2° from a and 500 at 12° from [1−1−1], with a harmonic mean of 2.98. Their density-of-states mass, with all bands and valleys, is 9.48 mₑ. At the edge's own wavevector, the next band of its spin lies 1.46 eV higher. Among the states within 0.1 eV of the edge, that vertical distance falls to about 1.02 eV.", "The gap of these bands, 0.28 eV, is well under HSE06's, 1.07, but HSE06 can overstate the gaps of such compounds, so either may be the nearer.", "The real crystal may be a metal, without these band edges.", "The magnetic cell is twice as large as the crystal's primitive cell. That folds the bands, so the next band can be the same one, brought from another wavevector.", "The remaining notes are on the crystal's structure and ground state.", "The crystal's relaxation began in space group C2/c with 14 atoms in the primitive cell, and didn't keep that symmetry."]}, "run_times": {"this_property": ["r²SCAN+U+rVV10 single point with band energies, 6 runs (14 atoms, 108 k-points, spin-polarised): from 13 s (bands at 1 k-point) to 88 s (bands at 290 k-points) on 16 vCPUs (Intel Xeon), summing to 5.1 min.", "BoltzTraP2, band interpolation and Boltzmann transport (14 atoms, 12 bands, 602 irreducible k-points): 13 s on 4 vCPUs (AMD EPYC).", "Together these used 82 vCPU-minutes."]}}